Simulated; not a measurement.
{"series": "Permittivity and gap: anatase TiO₂ with n times 1 La for Ti and 1 Sb for Ti, in the lowest arrangement found, stress-free", "what_changes": "the share", "about": "These values are gathered from the members' own records, and the series may have further members that aren't given here. A pair of members is compared in the methods that have both. The methods disagree on it if two put it in opposite orders, each by more than any stated margin, and it's otherwise too close to tell if one is within that margin. Signs are counted likewise. A percentage is null where the mean size is within the margin. Agreement between methods doesn't show that they're right.", "quantities": [{"quantity": "1000 over the mean static permittivity", "methods_and_checks": [{"for": ["n = 0"], "about": "DFT in VASP at 0 K, in small ordered cells, from structures that the learned potential PET-MAD proposed. Each functional has its own relaxations. A ferroelectric cell's permittivity is that of one frozen domain. So a dopant or strain that makes it more polar can lower it here, and yet raise it at room temperature, by bringing the Curie point nearer. No such permittivity has a check against measurements. Of the checks against measurements that bear on such cells, r²SCAN+rVV10 passed 1 and missed 2, as the members' records say."}, {"for": ["n = 1 in 16 formula units, Ti₁₄LaSbO₃₂", "n = 1 in 8 formula units, Ti₆LaSbO₁₆"], "about": "DFT in VASP at 0 K, in small ordered cells, from structures that the learned potential PET-MAD proposed. Each functional has its own relaxations. A ferroelectric cell's permittivity is that of one frozen domain. So a dopant or strain that makes it more polar can lower it here, and yet raise it at room temperature, by bringing the Curie point nearer. No such permittivity has a check against measurements. Of the checks against measurements that bear on such cells, r²SCAN+rVV10 passed 1 and missed 3, as the members' records say. It missed the check of changes with doping and alloying. A doped cell is one arrangement in one shape of cell, either of which can decide the sign of a change."}], "members": [{"member": "n = 0", "r²SCAN+rVV10": 21.0, "PBEsol": 19.3, "LDA": 22.4}, {"member": "n = 1 in 16 formula units, Ti₁₄LaSbO₃₂", "note": "By formal charges, its ions' shifts give a polarisation in µC/cm² of 7.3 in r²SCAN+rVV10, 7.2 in PBEsol and 7.5 in the LDA. Its own record lists a doubt.", "r²SCAN+rVV10": 25.5, "PBEsol": 23.6, "LDA": 14.0}, {"member": "n = 1 in 8 formula units, Ti₆LaSbO₁₆", "note": "By formal charges, its ions' shifts give a polarisation in µC/cm² of 11.7 in r²SCAN+rVV10, 11.5 in PBEsol and 11.5 in the LDA. Its own record lists a doubt.", "r²SCAN+rVV10": 22.7, "PBEsol": 25.0, "LDA": 25.2}], "agreement": {"margin": 0.4, "all methods": {"on_each_member's_sign": {"agree": 3, "disagree": 0}, "on_each_pair's_order": {"agree": 1, "disagree": 2}}, "PBEsol against r²SCAN+rVV10": {"on_each_member's_sign": {"agree": 3, "disagree": 0}, "on_each_pair's_order": {"agree": 2, "disagree": 1}, "mean_difference": -0.433, "mean_absolute_difference_as_percent_of_the_mean_size": 8.5, "mean_absolute_difference_in_changes_between_members_as_percent_of_their_mean_size": 93.3}, "LDA against r²SCAN+rVV10": {"on_each_member's_sign": {"agree": 3, "disagree": 0}, "on_each_pair's_order": {"agree": 1, "disagree": 2}, "mean_difference": -2.53, "mean_absolute_difference_as_percent_of_the_mean_size": 22.3, "mean_absolute_difference_in_changes_between_members_as_percent_of_their_mean_size": 311.1}}}, {"quantity": "the permittivity between fields of ±1 MV/cm along the most polarisable axis", "methods_and_checks": [{"for": ["n = 0"], "about": "DFT in VASP at 0 K, in small ordered cells, from structures that the learned potential PET-MAD proposed. Each functional has its own relaxations. Of the checks against measurements that bear on such cells, r²SCAN+rVV10 passed none and missed 1, as the members' records say."}, {"for": ["n = 1 in 16 formula units, Ti₁₄LaSbO₃₂", "n = 1 in 8 formula units, Ti₆LaSbO₁₆"], "about": "DFT in VASP at 0 K, in small ordered cells, from structures that the learned potential PET-MAD proposed. Each functional has its own relaxations. Of the checks against measurements that bear on such cells, r²SCAN+rVV10 passed none and missed 1, as the members' records say. A doped cell is one arrangement in one shape of cell, either of which can decide the sign of a change."}], "members": [{"member": "n = 0", "r²SCAN+rVV10": 57.3, "PBEsol": 62.6, "LDA": 53.1}, {"member": "n = 1 in 16 formula units, Ti₁₄LaSbO₃₂", "note": "The field switches it in r²SCAN+rVV10 and PBEsol. Its own record lists a doubt.", "r²SCAN+rVV10": 75.6, "PBEsol": 81.3, "LDA": 63.6}, {"member": "n = 1 in 8 formula units, Ti₆LaSbO₁₆", "note": "The field switches it in PBEsol. Its own record lists a doubt.", "r²SCAN+rVV10": 67.5, "PBEsol": 74.9, "LDA": 55.3}], "agreement": {"margin": 1.9, "all methods": {"on_each_member's_sign": {"agree": 3, "disagree": 0}, "on_each_pair's_order": {"agree": 3, "disagree": 0}}, "PBEsol against r²SCAN+rVV10": {"on_each_member's_sign": {"agree": 3, "disagree": 0}, "on_each_pair's_order": {"agree": 3, "disagree": 0}, "mean_difference": 6.13, "mean_absolute_difference_as_percent_of_the_mean_size": 9.2, "mean_absolute_difference_in_changes_between_members_as_percent_of_their_mean_size": 11.5}, "LDA against r²SCAN+rVV10": {"on_each_member's_sign": {"agree": 3, "disagree": 0}, "on_each_pair's_order": {"agree": 3, "disagree": 0}, "mean_difference": -9.47, "mean_absolute_difference_as_percent_of_the_mean_size": 14.2, "mean_absolute_difference_in_changes_between_members_as_percent_of_their_mean_size": 43.7}}}, {"quantity": "the gap, in eV", "methods_and_checks": [{"for": ["n = 0"], "about": "DFT in VASP at 0 K, in small ordered cells, from structures that the learned potential PET-MAD proposed. Each functional has its own relaxations, but for the hybrids and any G₀W₀, which are on the r²SCAN+rVV10 structures. Of the checks against measurements that bear on such cells, HSE06 passed 1 and missed none, as the members' records say."}, {"for": ["n = 1 in 16 formula units, Ti₁₄LaSbO₃₂", "n = 1 in 8 formula units, Ti₆LaSbO₁₆"], "about": "DFT in VASP at 0 K, in small ordered cells, from structures that the learned potential PET-MAD proposed. Each functional has its own relaxations, but for the hybrids and any G₀W₀, which are on the r²SCAN+rVV10 structures. Of the checks against measurements that bear on such cells, HSE06 passed 1 and missed none, as the members' records say. A doped cell is one arrangement in one shape of cell, either of which can decide the sign of a change."}], "members": [{"member": "n = 0", "r²SCAN+rVV10": 2.55, "PBEsol": 2.14, "LDA": 2.11, "HSE06": 3.69, "dielectric-dependent hybrid": 3.5, "G₀W₀": 3.91}, {"member": "n = 1 in 16 formula units, Ti₁₄LaSbO₃₂", "note": "Its own record lists a doubt.", "r²SCAN+rVV10": 2.5, "PBEsol": 2.1, "LDA": 2.04, "HSE06": 3.64, "dielectric-dependent hybrid": 3.6}, {"member": "n = 1 in 8 formula units, Ti₆LaSbO₁₆", "note": "Its own record lists a doubt.", "r²SCAN+rVV10": 2.52, "PBEsol": 2.17, "LDA": 2.08, "HSE06": 3.65, "dielectric-dependent hybrid": 3.78}], "agreement": {"margin": 0.02, "all methods": {"on_each_member's_sign": {"agree": 3, "disagree": 0}, "on_each_pair's_order": {"agree": 0, "disagree": 2, "too_close_to_tell": 1}}, "PBEsol against r²SCAN+rVV10": {"on_each_member's_sign": {"agree": 3, "disagree": 0}, "on_each_pair's_order": {"agree": 1, "disagree": 1, "too_close_to_tell": 1}, "mean_difference": -0.387, "mean_absolute_difference_as_percent_of_the_mean_size": 15.3, "mean_absolute_difference_in_changes_between_members_as_percent_of_their_mean_size": 120.0}, "LDA against r²SCAN+rVV10": {"on_each_member's_sign": {"agree": 3, "disagree": 0}, "on_each_pair's_order": {"agree": 2, "disagree": 0, "too_close_to_tell": 1}, "mean_difference": -0.447, "mean_absolute_difference_as_percent_of_the_mean_size": 17.7, "mean_absolute_difference_in_changes_between_members_as_percent_of_their_mean_size": 40.0}, "HSE06 against r²SCAN+rVV10": {"on_each_member's_sign": {"agree": 3, "disagree": 0}, "on_each_pair's_order": {"agree": 2, "disagree": 0, "too_close_to_tell": 1}, "mean_difference": 1.14, "mean_absolute_difference_as_percent_of_the_mean_size": 45.0, "mean_absolute_difference_in_changes_between_members_as_percent_of_their_mean_size": 20.0}, "dielectric-dependent hybrid against r²SCAN+rVV10": {"on_each_member's_sign": {"agree": 3, "disagree": 0}, "on_each_pair's_order": {"agree": 0, "disagree": 2, "too_close_to_tell": 1}, "mean_difference": 1.1, "mean_absolute_difference_as_percent_of_the_mean_size": 43.7, "mean_absolute_difference_in_changes_between_members_as_percent_of_their_mean_size": 620.0}}}]}